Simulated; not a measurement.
{"formula": "SnO2", "crystal": "SnO2", "space_group": "P4_2/mnm", "property": "how much a point defect lowers the lattice thermal conductivity", "of": {"defect": "Si on Sn's site", "site": "2a (0, 0, 0)", "charge": 0, "unpaired_electrons": 0, "guest's_distance_from_that_site_in_r²SCAN_Å": 0.0, "masses_amu": {"Si": 28.1, "Sn": 118.7}, "1e20_per_cm3_as_percent_of_the_atoms": 0.12}, "series": ["Defects on Sn's site in SnO2, at a charge of 0, as scatterers of heat", "Si on Sn's site in SnO2, at each charge, as a scatterer of heat", "Si on Sn's site in different crystals, at a charge of 0, as a scatterer of heat"], "method": {"programs": "VASP 6.6.1 for the forces, phono3py 4.13 for three-phonon scattering and the Boltzmann equation, FourPhonon 1.3 for four-phonon scattering, and our own scripts for the sum over the three lowest branches, isotope scattering (by Tamura's formula), relaxations, force constants and T-matrix", "steps": ["The defect's spin and starting structure were taken from a separate search of ours in VASP, among several structures. By that search's energies in r²SCAN, set against HSE06's band edges, this is its stable charge for Fermi levels from 0.73 to 2.85 eV above the valence-band top, in a gap of 2.85 eV.", "It was relaxed in r²SCAN in supercells of 72 and 192 sites, and from r²SCAN's structure in HSE06 and in PBEsol in 72, each at that method's own lattice constants. Its distances and stretching constants are given for the large supercell in r²SCAN, and for the small one in the other two.", "In each of those, force constants were calculated for the guest and its first neighbours, and for any far-moved or spin-bearing atoms and their neighbours, by moves of ±0.02 Å, with symmetry used for equivalent atoms. In r²SCAN's small supercell that was done for the nearest 9 atoms, out to about the second neighbours, and every method takes the outer ones' part from there. HSE06 and PBEsol take the change from the small supercell to the large one from r²SCAN. Further out, to about 9 Å, the change in the force constants comes from the defect's strain and the pure crystal's third-order constants.", "Each phonon's rate of scattering is the T-matrix's, which holds to all orders for one defect in an endless crystal (after Mingo and others, 2010). It's averaged over the defect's orientations, multiplied by the concentration, and added to the phonon's other rates. A rate that is given for a frequency is a weighted mean over the phonons within about 12% of it, each scaled to it as the fourth power (or within about 20% and as the square, for the pure crystal's). So near a sharp resonance it can be far from the rate at that very frequency. Mass and bonds interfere, so their separate parts don't add up to the whole. A resonance here is a frequency at which one scattering channel's phase shift rises through an odd multiple of π/2, where that channel scatters as strongly as it can. It may be sharp or very broad, and is counted only if the shift goes on by at least 0.1π before it falls back. The shifts are found with the crystal's spectrum smoothed over about 0.2% of its highest frequency, so a resonance that needs a sharper feature of that spectrum, such as a flat band's edge, isn't counted. In 200 tests on coarser grids of frequencies and wavevectors, 96% gave the same result within 3%. In the others the lowest resonance moved by up to 60%, or was found on only one grid.", "The pure crystal was relaxed in each method, at 0 K and with no thermal expansion. HSE06's was relaxed in r²SCAN with the hybrid's change in the forces and stress added, as found in a supercell of 72 atoms.", "Its harmonic force constants come from moving each atom by ±0.02 Å, in r²SCAN in a supercell of 192 atoms. HSE06's and PBEsol's are those, plus the method's own difference from r²SCAN in 72 atoms. Each supercell has one k-point, away from Γ, and a cutoff of 420 eV. The dipoles' long-range part has VASP's Born charges in PBEsol, and the electronic permittivity in r²SCAN from our DFT code. It's multiplied by 1.06 in HSE06 and 0.89 in PBEsol, as fitted to their distant force constants.", "Its third- and fourth-order constants were fitted to the forces in small, randomly shaken supercells, in r²SCAN and in PBEsol. HSE06 has no fit of its own. It takes r²SCAN's, with the third order multiplied by 1.00, the ratio of the two methods' cubic forces in one shaken supercell.", "The conductivity is the lattice's alone, with three-phonon, four-phonon and natural isotope scattering, and is a mean over directions unless one is named. Relaxation times were summed over a mesh of 7,225 wavevectors, except in the three lowest branches, which our own script summed over 6,000 distinct ones that crowd towards Γ. There the three- and four-phonon rates are interpolated, with the three-phonon ones near Γ calculated on meshes two and four times as fine. For longer waves than were calculated, both are taken to fall as the square of the frequency. What the full solution of the Boltzmann equation adds to the relaxation times' result was taken from a mesh of 1,053 wavevectors, and the tunnelling between branches was added."], "known_error": "This method missed our pass mark against measurements at 300 K. For 11 impurities that give few free carriers, r²SCAN's added thermal resistivity is typically off by a factor of 1.6, either way, where the mark was 1.5. The worst three are off by 2.5 to 3, and the conductivity itself typically by 22%. Of 21 pairs of their samples that differ clearly, 15 are in the right order. A twelfth impurity gave no result. No oxide is in that check. The change in the force constants is cut off beyond the nearest atoms, in every method alike. Against r²SCAN's own forces for a frozen sound wave, on ten dopants, that put the bonds' part of the scattering off by about 10% in the middle of the acoustic band, and by a typical factor of 1.5 (2.7 at worst) at the lowest frequencies tested, either way. Against published calculations of 12 defects, r²SCAN's added resistivity is within 40% for nine. For three shallow dopants it's about two to four times smaller than theirs, which we haven't explained."}, "results": {"r²SCAN": {"mean_conductivity_at_300_K_W_per_m_K": {"pure": 47.4, "1e17 per cm³": 47.4, "1e18 per cm³": 47.3, "1e19 per cm³": 46.2, "1e20 per cm³": 38.5, "1e21 per cm³": 20.3}, "defects_per_cm3_that_lower_it_by": {"a tenth": 4.4e+19, "half": 6.6e+20}, "with_1e20_defects_per_cm3": {"fall_at_300_K_percent": 19, "added_thermal_resistivity_at_300_K_m_K_per_kW": 4.9, "conductivity_at_300_K_with_part_of_the_scattering_W_per_m_K": {"the change of mass alone": 41.0, "the change of the bonds alone": 40.3}, "other_conductivities_W_per_m_K": {"across c, at 300 K": {"pure": 41.5, "with_defects": 34.5}, "along c, at 300 K": {"pure": 59.2, "with_defects": 46.6}, "at 200 K": {"pure": 80.8, "with_defects": 59.2}, "at 400 K": {"pure": 33.2, "with_defects": 28.5}, "at 600 K": {"pure": 20.8, "with_defects": 18.8}, "with boundaries that limit free paths to 20 nm, at 300 K": {"pure": 12.1, "with_defects": 10.4}, "with boundaries that limit free paths to 100 nm, at 300 K": {"pure": 23.9, "with_defects": 19.1}, "with boundaries that limit free paths to 1000 nm, at 300 K": {"pure": 37.8, "with_defects": 29.8}}, "below_which_half_of_the_heat_is_carried_by_relaxation_times_at_300_K": {"frequency_THz": {"pure": 3.1}, "free_path_nm": {"pure": 80}}, "mean_scattering_rates_of_phonons_at_300_K_per_ns": {"1.5 THz": {"by_the_defects": 0.91, "by_their_mass_alone": 0.42, "by_their_bonds_alone": 0.41, "in_the_pure_crystal": 15}, "2 THz": {"by_the_defects": 2.8, "by_their_mass_alone": 1.3, "by_their_bonds_alone": 1.3, "in_the_pure_crystal": 26}, "3 THz": {"by_the_defects": 16, "by_their_mass_alone": 7.4, "by_their_bonds_alone": 11, "in_the_pure_crystal": 52}, "4 THz": {"by_the_defects": 44, "by_their_mass_alone": 27, "by_their_bonds_alone": 43, "in_the_pure_crystal": 90}, "6 THz": {"by_the_defects": 92, "by_their_mass_alone": 58, "by_their_bonds_alone": 56, "in_the_pure_crystal": 170}, "8 THz": {"by_the_defects": 110, "by_their_mass_alone": 39, "by_their_bonds_alone": 110, "in_the_pure_crystal": 230}}}, "lowest_resonance": {"frequency_THz": 4.5}, "the_guest's_neighbours": [{"to": "4 O", "distance_Å": 1.84, "stretching_constant_eV_per_Å2": 2.1}, {"to": "2 O", "stretching_constant_eV_per_Å2": -0.5}], "Sn's_neighbours_in_the_pure_crystal": [{"to": "6 O", "distance_Å": 2.07, "stretching_constant_eV_per_Å2": 7.8}], "principal_stiffnesses_against_moving_that_atom_alone_eV_per_Å2": {"Si": [13.1, 18.3, 24.1], "Sn in the pure crystal": [20.3, 25.1, 33.6]}}, "HSE06": {"mean_conductivity_at_300_K_W_per_m_K": {"pure": 47.9, "1e17 per cm³": 47.9, "1e18 per cm³": 47.8, "1e19 per cm³": 46.7, "1e20 per cm³": 39.2, "1e21 per cm³": 20.8}, "defects_per_cm3_that_lower_it_by": {"a tenth": 4.6e+19, "half": 6.8e+20}, "with_1e20_defects_per_cm3": {"fall_at_300_K_percent": 18, "added_thermal_resistivity_at_300_K_m_K_per_kW": 4.6, "conductivity_at_300_K_with_part_of_the_scattering_W_per_m_K": {"the change of mass alone": 41.7, "the change of the bonds alone": 40.9}, "other_conductivities_W_per_m_K": {"across c, at 300 K": {"pure": 41.7, "with_defects": 35.0}, "along c, at 300 K": {"pure": 60.4, "with_defects": 47.8}, "at 200 K": {"pure": 82.1, "with_defects": 60.6}, "at 400 K": {"pure": 33.6, "with_defects": 29.0}, "at 600 K": {"pure": 21.0, "with_defects": 19.1}, "with boundaries that limit free paths to 20 nm, at 300 K": {"pure": 12.4, "with_defects": 10.6}, "with boundaries that limit free paths to 100 nm, at 300 K": {"pure": 24.1, "with_defects": 19.4}, "with boundaries that limit free paths to 1000 nm, at 300 K": {"pure": 38.1, "with_defects": 30.3}}, "below_which_half_of_the_heat_is_carried_by_relaxation_times_at_300_K": {"frequency_THz": {"pure": 3.1}, "free_path_nm": {"pure": 83}}, "mean_scattering_rates_of_phonons_at_300_K_per_ns": {"1.5 THz": {"by_the_defects": 0.88, "by_their_mass_alone": 0.41, "by_their_bonds_alone": 0.39, "in_the_pure_crystal": 14}, "2 THz": {"by_the_defects": 2.7, "by_their_mass_alone": 1.3, "by_their_bonds_alone": 1.2, "in_the_pure_crystal": 25}, "3 THz": {"by_the_defects": 15, "by_their_mass_alone": 7.3, "by_their_bonds_alone": 11, "in_the_pure_crystal": 51}, "4 THz": {"by_the_defects": 44, "by_their_mass_alone": 26, "by_their_bonds_alone": 44, "in_the_pure_crystal": 90}, "6 THz": {"by_the_defects": 92, "by_their_mass_alone": 58, "by_their_bonds_alone": 56, "in_the_pure_crystal": 170}, "8 THz": {"by_the_defects": 100, "by_their_mass_alone": 33, "by_their_bonds_alone": 96, "in_the_pure_crystal": 220}}}, "lowest_resonance": {"frequency_THz": 4.5}, "the_guest's_neighbours": [{"to": "4 O"}, {"to": "2 O", "stretching_constant_eV_per_Å2": -0.5}], "Sn's_neighbours_in_the_pure_crystal": [{"to": "6 O", "distance_Å": 2.06, "stretching_constant_eV_per_Å2": 7.6}], "principal_stiffnesses_against_moving_that_atom_alone_eV_per_Å2": {"Si": [13.3, 18.9, 24.8], "Sn in the pure crystal": [20.4, 24.5, 33.9]}}, "PBEsol": {"mean_conductivity_at_300_K_W_per_m_K": {"pure": 38.6, "1e17 per cm³": 38.6, "1e18 per cm³": 38.5, "1e19 per cm³": 37.6, "1e20 per cm³": 31.7, "1e21 per cm³": 17.2}, "defects_per_cm3_that_lower_it_by": {"a tenth": 4.7e+19, "half": 7.2e+20}, "with_1e20_defects_per_cm3": {"fall_at_300_K_percent": 18, "added_thermal_resistivity_at_300_K_m_K_per_kW": 5.7, "conductivity_at_300_K_with_part_of_the_scattering_W_per_m_K": {"the change of mass alone": 33.7, "the change of the bonds alone": 33.3}, "other_conductivities_W_per_m_K": {"across c, at 300 K": {"pure": 33.7, "with_defects": 28.4}, "along c, at 300 K": {"pure": 48.3, "with_defects": 38.3}, "at 200 K": {"pure": 65.4, "with_defects": 48.4}, "at 400 K": {"pure": 27.1, "with_defects": 23.4}, "at 600 K": {"pure": 16.9, "with_defects": 15.4}, "with boundaries that limit free paths to 20 nm, at 300 K": {"pure": 10.9, "with_defects": 9.37}, "with boundaries that limit free paths to 100 nm, at 300 K": {"pure": 20.7, "with_defects": 16.7}, "with boundaries that limit free paths to 1000 nm, at 300 K": {"pure": 31.4, "with_defects": 25.0}}, "below_which_half_of_the_heat_is_carried_by_relaxation_times_at_300_K": {"frequency_THz": {"pure": 3.0}, "free_path_nm": {"pure": 68}}, "mean_scattering_rates_of_phonons_at_300_K_per_ns": {"1.5 THz": {"by_the_defects": 1.1, "by_their_mass_alone": 0.49, "by_their_bonds_alone": 0.5, "in_the_pure_crystal": 19}, "2 THz": {"by_the_defects": 3.6, "by_their_mass_alone": 1.6, "by_their_bonds_alone": 1.6, "in_the_pure_crystal": 33}, "3 THz": {"by_the_defects": 25, "by_their_mass_alone": 10, "by_their_bonds_alone": 19, "in_the_pure_crystal": 65}, "4 THz": {"by_the_defects": 49, "by_their_mass_alone": 35, "by_their_bonds_alone": 46, "in_the_pure_crystal": 110}, "6 THz": {"by_the_defects": 79, "by_their_mass_alone": 47, "by_their_bonds_alone": 43, "in_the_pure_crystal": 170}, "8 THz": {"by_the_defects": 140, "by_their_mass_alone": 64, "by_their_bonds_alone": 120, "in_the_pure_crystal": 310}}}, "lowest_resonance": {"frequency_THz": 4.2}, "the_guest's_neighbours": [{"to": "4 O"}, {"to": "2 O", "stretching_constant_eV_per_Å2": 0.2}], "Sn's_neighbours_in_the_pure_crystal": [{"to": "6 O", "distance_Å": 2.07, "stretching_constant_eV_per_Å2": 7.3}], "principal_stiffnesses_against_moving_that_atom_alone_eV_per_Å2": {"Si": [12.4, 17.6, 23.3], "Sn in the pure crystal": [18.6, 22.7, 31.2]}}}, "structure": {"host": {"cell_in_Å": {"r²SCAN": {"a": 4.765, "c": 3.207}, "HSE06": {"a": 4.756, "c": 3.194}, "PBEsol": {"a": 4.772, "c": 3.216}}, "sites_in_r²SCAN": [["Sn", "2a", 0.0, 0.0, 0.0], ["O", "4f", 0.3058, 0.3058, 0.0]], "starting_structure": "a measured one from the Crystallography Open Database"}, "the_guest's_place_in_r²SCAN_as_fractions_of_the_cell": [0.0, 0.0, 0.0], "nearby_atoms_in_r²SCAN_in_Å_from_the_guest_with_x_along_a_and_y_in_the_plane_of_a_and_b": [["Si", 0.0, 0.0, 0.0], ["O", 0.86, -0.86, 1.39], ["O", -0.86, 0.86, 1.39], ["O", 0.86, -0.86, -1.39], ["O", -0.86, 0.86, -1.39], ["O", 1.34, 1.34, 0.0], ["O", -1.34, -1.34, 0.0], ["Sn", 0.0, 0.0, 3.1], ["Sn", 0.0, 0.0, -3.1]]}, "notes": {"on all the methods": ["These values are for this defect alone, spread at random, with no clusters or precipitates. The higher concentrations may be far more than the crystal can dissolve.", "Spin–orbit coupling is left out.", "In r²SCAN, the added resistivity at 1e20 per cm³ changes by 1.9% without the finest mesh of wavevectors, by relaxation times, and by 1.2% if the second neighbours' own force constants come from the strain alone.", "The pure crystal's own force constants and scattering rates were calculated once beforehand, in 563 core-hours, which the runs below leave out."]}, "run_times": ["r²SCAN relaxation in VASP (72 atoms): 633 s on 16 vCPUs (AMD EPYC).", "r²SCAN force constants in VASP (72 atoms): 1,907 s on 16 vCPUs (AMD EPYC).", "the change in the force constants, and the supercell's stability, 4 runs: 1 to 2 s each on 4 vCPUs (AMD EPYC, Intel Xeon).", "r²SCAN relaxation in VASP (192 atoms): 2,403 s on 32 vCPUs (AMD EPYC).", "r²SCAN force constants in VASP, 3 runs (192 atoms): 3,431 to 5,150 s each on 32 vCPUs (AMD EPYC).", "the T-matrix, and the Boltzmann equation in phono3py, 3 runs: 219 to 360 s each on 16 vCPUs (AMD EPYC, Intel Xeon).", "the scattering's phase shifts, for any resonances, 3 runs: 65 to 119 s each on 16 vCPUs (AMD EPYC, Intel Xeon).", "HSE06 relaxation in VASP (72 atoms): 416 s on 32 vCPUs (Intel Xeon).", "HSE06 force constants in VASP, 3 runs (72 atoms): 1,199 to 1,415 s each on 32 vCPUs (AMD EPYC, Intel Xeon).", "PBEsol relaxation in VASP (72 atoms): 148 s on 16 vCPUs (AMD EPYC).", "PBEsol force constants in VASP (72 atoms): 609 s on 16 vCPUs (Intel Xeon)."]}